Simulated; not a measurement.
{"formula": "C14H10HgN6S2", "space_group": "C2/c", "property": "spin–orbit splittings at the band edges", "method": {"name": "r²SCAN with spin–orbit coupling", "program": "dft", "known_error": "In our tests on 11 semiconductors with no atom heavier than tellurium, r²SCAN's split-off energies were typically 5% under the measured ones (in Carrier and Wei, arXiv:cond-mat/0403409), while its gaps are usually too narrow, and its spin splittings have had only one test against measurement (Sakano et al., arXiv:1205.3005)."}, "notes": ["The bands, and so the gap, were made self-consistent with spin–orbit coupling, with no atom moved.", "The crystal has an inversion, which with time reversal keeps every level twofold, so no band's spins are split.", "Coordinates of k are in the reciprocal axes of the conventional cell.", "The remaining notes are on the crystal's structure and ground state.", "The gap in r²SCAN+rVV10 is typically 20 to 30% too narrow, by our tests."], "structure": {"cell": {"a": 14.257, "b": 6.982, "c": 16.333, "beta": 96.61}, "sites": [["Hg", "4e", 0, 0.008, 0.25], ["C", "8f", 0.0366, 0.4325, 0.6113], ["C", "8f", 0.041, 0.396, 0.1536], ["C", "8f", 0.0501, 0.3731, 0.9294], ["C", "8f", 0.0593, 0.1966, 0.9772], ["C", "8f", 0.1171, 0.3367, 0.3831], ["C", "8f", 0.1282, 0.4928, 0.9266], ["C", "8f", 0.2072, 0.0891, 0.8228], ["N", "8f", 0.0101, 0.0778, 0.5257], ["N", "8f", 0.0341, 0.2822, 0.3433], ["N", "8f", 0.2421, 0.1045, 0.8908], ["H", "8f", 0.0998, 0.3489, 0.6083], ["H", "8f", 0.1072, 0.3456, 0.1856], ["H", "8f", 0.1256, 0.1699, 0.0159], ["H", "8f", 0.176, 0.2399, 0.3804], ["H", "8f", 0.1961, 0.4537, 0.9588], ["S", "8f", 0.1619, 0.0666, 0.7249]], "relaxed_in": "r²SCAN+rVV10", "starting_structure": "a measured one from the Crystallography Open Database"}, "values": {"r²SCAN_gap_without_the_coupling_eV": 2.23, "r²SCAN_gap_with_the_coupling_eV": 2.23, "valence_top_at": "Γ", "conduction_bottom_at": "zone-boundary point k = (1, 0, 0)", "valence_spin_splitting_meV": 0, "valence_spin_splitting_coefficient_α_eV_Å": 0, "conduction_spin_splitting_meV": 0, "conduction_spin_splitting_coefficient_α_eV_Å": 0}, "ground_state": {"method": "r²SCAN+rVV10", "program": "dft", "energy_above_hull_meV_per_atom": 309, "magnetic_order": "none"}, "notes_on_the_results": {"notes": ["Without the coupling, neither edge is a threefold level that lies clear of the other bands, so no split-off energy is given."]}, "run_times": {"this_property": ["r²SCAN single point, 2 runs (66 atoms): 10 s (15 k-points) and 21 s (64 k-points) on 16 vCPUs (AMD EPYC).", "r²SCAN single point with band energies, 2 runs (66 atoms, 15 k-points): 12 s (bands at 10 k-points) and 30 s (bands at 50 k-points) on 16 vCPUs (AMD EPYC).", "r²SCAN+SOC single point with band energies (66 atoms, 15 k-points, with a search for the band edges over many further k-points): 33 s on 16 vCPUs (AMD EPYC).", "Together these used 28 vCPU-minutes."]}}